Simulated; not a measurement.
{"formula": "CsHgIrF6", "space_group": "P312", "property": "refractive index and optical absorption", "method": {"name": "r²SCAN by independent particles, moved to HSE06's gap, without excitons, local fields, phonons or spin–orbit coupling", "program": "dft", "known_error": "In our tests on 54 crystals with direct gaps over 1.2 eV, it missed the refractive index measured below the gap by 3% on average, while Abbe numbers were about a quarter too high, and absorption near the edge was often only half the measured."}, "notes": ["If p, d or f levels of Hg and Ir form a band edge, spin–orbit coupling mixes them, which can brighten a weak or forbidden transition, though not one that parity forbids, and can shrink the spread between polarisations.", "The onsets share the error of HSE06's gap. We have no test on such crystals, and in our tests on nine compounds of Pd, Pt or Ir without moments, none an oxide, fluoride or chloride, HSE06 missed the measured gap by 0.3 eV on average, either way.", "The remaining notes are on the crystal's structure and ground state.", "In our tests on compounds of Rh, Ir, Pd, Pt or Au with oxygen or a halogen, the gap in r²SCAN was typically 30 to 50% narrower than HSE06's, which may itself be too wide.", "With spin–orbit coupling a gap in r²SCAN is usually too narrow, so it needn't be nearer the real one than the gap without."], "caution": "Some of these results are doubtful; see the notes after them.", "structure": {"cell": {"a": 5.979, "c": 6.121}, "sites": [["Cs", "1a", 0, 0, 0], ["Hg", "1d", "1/3", "2/3", 0.5], ["Ir", "1f", "2/3", "1/3", 0.5], ["F", "6l", 0.3884, 0.0452, 0.6718]], "relaxed_in": "r²SCAN", "starting_structure": "a calculated one from the Alexandria database"}, "values": {"refractive_index_at_long_wavelengths": 1.72, "electronic_permittivity": 2.97, "refractive_index_at_589_nm": 1.99, "refractive_index_at_589_nm_by_polarisation": {"across c": 2.17, "along c": 1.55}, "birefringence_at_long_wavelengths": 0.278, "birefringence_at_589_nm": 0.618, "abbe_number": null, "onset_of_direct_absorption_at_1_per_μm_eV": 2.32, "onset_above_band_gap_eV": 0.09, "onset_of_direct_absorption_at_10_per_μm_eV": 2.54, "direct_absorption_at_589_nm_per_μm": 0, "efficiency_of_an_ideal_solar_cell_0.5_μm_thick_by_direct_absorption_percent": 13.2}, "ground_state": {"method": "r²SCAN", "program": "dft", "energy_above_hull_meV_per_atom": 55, "magnetic_order": "none"}, "notes_on_the_results": {"notes": ["Every transition is moved up by 1.10 eV, which makes the least direct gap 2.31 eV, as in HSE06. The band gap in HSE06 is 2.23 eV, and without phonons nothing is absorbed between the two.", "The transition across r²SCAN's least direct gap, at Γ, is weak: its Kane energy 2|p|²/m is 0.18 eV, as a mean over polarisations (0.28 across c and 0.00 along c). That is summed over the 2 transitions within about 0.03 eV of the lowest. No transition at that point up to 3.0 eV higher has a mean Kane energy of 1 eV.", "Some polarisation reaches 1 per μm at 2.31 eV, but from 3.24 to 4.37 eV none does, and only at 5.89 eV do they all. By axis, it is first reached at 2.31 eV across c and 5.89 eV along c. In between, the strongest absorption falls back to 0.00 per μm, at 3.36 eV.", "Up to 9 eV, the mean ε₂, smoothed by 0.1 eV, has peaks of 6.6 at 2.8 eV, 0.15 at 4.6 eV, 2.0 at 7.0 eV and 1.2 at 7.6 eV.", "The mean index rises by 0.5932 from 656 to 486 nm, for an Abbe number of 1.7, which doesn't count, since the crystal absorbs at or near those wavelengths.", "Sunlight (AM1.5G) offers 10.0 mA/cm² above the band gap of 2.23 eV, of which a film 500 nm thick on a mirror, with no reflection at its front, absorbs 7.5 by direct transitions. With only the radiative loss of a perfect absorber with that gap, a film's efficiency would be 13.2%.", "Spin–orbit coupling, which is left out, narrows the least direct gap by 0.40 eV, and may move the onsets by as much. The absorption at 589 nm could then be much stronger. A solar cell's efficiency could be far from this one.", "A weaker band lies below the main absorption, and the onset at 1 per μm may be either's."]}, "run_times": {"this_property": ["HSE06 single point (9 atoms, 96 k-points): 15 s on 16 vCPUs (Intel Xeon).", "r²SCAN single point with independent-particle optics (9 atoms, 5×5×5 k-mesh, 86 bands, k·p interpolation between the k-points): 63 s on 4 vCPUs (Intel Xeon).", "r²SCAN single point with independent-particle optics (9 atoms, 5×5×5 k-mesh, 1 k-point for the optics, 19 empty bands): 29 s on 4 vCPUs (Intel Xeon).", "Together these used 10 vCPU-minutes."]}}